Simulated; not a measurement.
{"material": "BaSi₆ on 6H-SiC(0001)", "family": "contacts to silicon carbide", "design": {"semiconductor": "6H-SiC", "face": "(0001)", "contact": "BaSi6"}, "name": "BaSi₆ on 6H-SiC(0001)", "semiconductor": "6H-SiC", "semiconductor_face": "(0001)", "contact": "BaSi6", "contact_structure": "relaxed from COD 8103027", "contact_space_group": "Cmcm", "spin": "none, so any magnetic order is left out", "terminating_element": null, "segregated_element": null, "method": "Periodic cells of alternating semiconductor and contact, each with two interfaces and its own orientation of the contact, which takes the strain. The learned potential PET-MAD chose each cell's endings and arrangement. Our DFT code then relaxed all but the semiconductor's middle in r²SCAN (PAW, 480 eV). A barrier joins r²SCAN's Fermi level to the bulk's HSE06 band edges through the electrostatic potential in that middle, with spin–orbit coupling in the valence edge. It is the named face's, and the interface energy is the mean of that face's and the opposite one's. The interface energy is against the bulk semiconductor and the strained contact, whose strain energy is the learned potential's, at the chemical potentials given, which are in the middle of any range that is left free, and against the pure element for any added atoms. That with no reservoir has each cell at the potentials that favour it least, of those that the two crystals allow. A relaxation has settled once its forces are under 0.12 eV/Å and the next step promises under 0.03 eV, or once they are under 0.35 eV/Å and two steps have gained under 0.03 eV.", "check_against_measurements": {"summary": "This method failed its comparison with measurements on such contacts. Against 8 published barriers of cleanly laid or reacted contacts on bare 6H-SiC, it was 0.39 eV off (root mean square), and 0.18 eV too high on average. Seven more, on oxygen-covered 3C-SiC, were 0.71 eV too low. Over all 15, the difference between two contacts was 0.51 eV off, which is worse than the 0.41 eV of predicting none, and had the right sign in only 12 of 23 pairs that differ by 0.2 eV or more. Most compounds, and interface energies, are unchecked. The calculated gaps are 0.11 to 0.14 eV under the measured ones in Hara's thesis (Kyoto University). So these values are this method's, and aren't known to be a real contact's.", "properties": {}}, "notes": ["with one cell, the barrier is that of the arrangement found, and another search could give a different one", "on this polar face the barrier is rough, as the potential's slope in the semiconductor's middle is followed in a straight line to the face", "every interface is clean and at 0 K; the search lets the outer 3 to 4 Å of each crystal mix, which for a reactive metal can take up most or all of the contact, as that may be only 11 Å thick", "the search is short and can miss the lowest arrangement, and the barriers have no image lowering or band bending", "the k-mesh is shifted to leave out the zone's centre, so states at a band's very edge aren't sampled; a negative barrier means that the Fermi level lies in the band, and its size is rough", "VASP supplied the band edges' small steps from the k-mesh to the true extrema, and the spin–orbit shift", "the search could add or remove outer atoms, so the element that meets the contact needn't be the one that usually ends this face"], "electron_barrier_eV": 0.63, "hole_barrier_eV": 2.28, "hse06_band_gap_eV": 2.91, "interface_energy_J_per_m2": 1.16, "interface_energy_with_no_reservoir_J_per_m2": 1.2, "values_are": "means over the cells", "cells_without_a_result": 0, "barrier_standard_error_eV": 0.27, "barrier_standard_error_is": "from the 0.27 eV by which such a contact's cells usually scatter", "chemical_potentials_against_the_elements_eV": {"Si": -0.05, "C": -0.66, "Ba": -0.32}, "cells": [{"contact_face": "(001)", "contact_strains_percent": [0.3, -6.4], "area_angstrom2": 65.6, "formula": "C72Ba10Si127", "electron_barrier_eV": 0.63, "hole_barrier_eV": 2.28, "interface_energy_J_per_m2": 1.16, "rough_electron_barrier_at_the_opposite_face_eV": 0.98, "k_mesh": [6, 2, 1], "largest_force_eV_per_angstrom": 0.052, "relaxation_settled": true, "thickest_mixed_layer_angstrom": 0.0, "contact_atoms": 56, "contact_atoms_over_3.6_angstrom_from_the_semiconductors": 44, "structure_from_the_learned_potential": {"lattice_angstrom": [[0.0, 5.329, 0.0], [-12.307, 0.0, 0.0], [4.91, 1.585, 43.824]], "species": ["Si", "Si", "Si", "Si", "Si", "Si", "Ba", "Ba", "Ba", "Ba", "Si", "Si", "Si", "Si", "Si", "Si", "Si", "Si", "Si", "Si", "C", "C", "C", "C", "C", "C", "C", "C", "Si", "Si", "Si", "Si", "Si", "Si", "Si", "Si", "C", "C", "C", "C", "C", "C", "C", "C", "Si", "Si", "Si", "Si", "Si", "Si", "Si", "Si", "C", "C", "C", "C", "C", "C", "C", "C", "Si", "Si", "Si", "Si", "Si", "Si", "Si", "Si", "C", "C", "C", "C", "C", "C", "C", "C", "Si", "Si", "Si", "Si", "Si", "Si", "Si", "Si", "C", "C", "C", "C", "C", "C", "C", "C", "Si", "Si", "Si", "Si", "Si", "Si", "Si", "Si", "C", "C", "C", "C", "C", "C", "C", "C", "Si", "Si", "Si", "Si", "Si", "Si", "Si", "Si", "C", "C", "C", "C", "C", "C", "C", "C", "Si", "Si", "Si", "Si", "Si", "Si", "Si", "Si", "C", "C", "C", "C", "C", "C", "C", "C", "Si", "Si", "Si", "Si", "Si", "Si", "Si", "Si", "C", "C", "C", "C", "C", "C", "C", "C", "Si", "Si", "Si", "Si", "Si", "Si", "Si", "Si", "Si", "Si", "Si", "Si", "Si", "Si", "Si", "Si", "Si", "Ba", "Ba", "Ba", "Si", "Si", "Si", "Si", "Si", "Si", "Si", "Si", "Si", "Si", "Si", "Si", "Si", "Si", "Si", "Si", "Si", "Si", "Ba", "Ba", "Ba", "Si", "Si", "Si", "Si", "Si", "Si", "Si", "Si", "Si", "Si", "Si", "Si"], "cartesian_positions_angstrom": [[-7.798, 4.522, -18.292], [-11.801, 2.701, -18.168], [-3.714, 0.91, -18.139], [-1.984, 2.48, -17.426], [-6.21, 0.826, -17.462], [-10.02, 4.309, -17.379], [-5.159, 3.6, -16.274], [-0.484, 5.036, -16.142], [-9.072, 1.751, -15.494], [-3.093, 1.479, -14.522], [-12.09, 1.902, -13.567], [-6.332, 1.926, -13.506], [-3.116, 4.134, -12.451], [-9.226, 3.686, -12.266], [-1.212, 0.402, -12.255], [-4.941, 0.425, -12.212], [-10.545, 0.625, -12.219], [-7.893, 0.612, -12.209], [-12.035, 3.849, -12.176], [-6.402, 3.856, -12.134], [-3.082, 3.61, -10.51], [-1.488, 0.869, -10.436], [-4.666, 0.872, -10.402], [-10.742, 0.871, -10.37], [-9.229, 3.561, -10.355], [-7.718, 0.872, -10.359], [-12.269, 3.548, -10.344], [-6.191, 3.554, -10.307], [-3.076, 1.786, -9.916], [-12.286, 1.767, -9.777], [-1.532, 4.434, -9.77], [-6.177, 1.771, -9.756], [-4.622, 4.435, -9.745], [-9.231, 1.781, -9.739], [-10.752, 4.438, -9.693], [-7.711, 4.44, -9.68], [-3.075, 1.783, -7.969], [-12.303, 1.772, -7.887], [-1.542, 4.438, -7.89], [-6.16, 1.77, -7.871], [-4.611, 4.436, -7.872], [-9.232, 1.78, -7.857], [-10.765, 4.443, -7.833], [-7.7, 4.443, -7.822], [-1.547, 2.659, -7.268], [-3.075, 0.011, -7.268], [-4.606, 2.655, -7.26], [-0.008, 0.001, -7.234], [-10.773, 2.661, -7.221], [-6.148, -0.001, -7.222], [-7.691, 2.66, -7.214], [-9.233, 0.007, -7.202], [-9.233, 0.003, -5.324], [-10.772, 2.663, -5.337], [-6.15, 5.328, -5.338], [-7.691, 2.662, -5.332], [-3.076, 5.336, -5.366], [-4.61, 2.661, -5.36], [-0.006, 0.0, -5.345], [-1.544, 2.662, -5.366], [-10.774, 4.442, -4.713], [-0.007, 1.776, -4.719], [-7.69, 4.442, -4.711], [-9.232, 1.779, -4.708], [-4.609, 4.44, -4.725], [-6.148, 1.776, -4.717], [-1.544, 4.439, -4.726], [-3.076, 1.776, -4.723], [-10.768, 4.441, -2.831], [0.0, 1.776, -2.831], [-7.692, 4.441, -2.831], [-9.23, 1.776, -2.831], [-4.615, 4.441, -2.831], [-6.153, 1.776, -2.831], [-1.538, 4.441, -2.831], [-3.077, 1.776, -2.831], [0.0, 3.553, -2.204], [-1.538, 0.888, -2.204], [-9.23, 3.553, -2.204], [-10.768, 0.888, -2.204], [-6.153, 3.553, -2.204], [-7.692, 0.888, -2.204], [-3.077, 3.553, -2.204], [-4.615, 0.888, -2.204], [0.0, 3.553, -0.317], [-1.538, 0.888, -0.317], [-9.23, 3.553, -0.317], [-10.768, 0.888, -0.317], [-6.153, 3.553, -0.317], [-7.692, 0.888, -0.317], [-3.077, 3.553, -0.317], [-4.615, 0.888, -0.317], [-9.23, 0.0, 0.314], [-10.768, 2.664, 0.314], [-6.153, 5.329, 0.314], [-7.692, 2.664, 0.314], [-3.077, 5.329, 0.314], [-4.615, 2.664, 0.314], [0.0, 0.0, 0.314], [-1.538, 2.664, 0.314], [-9.23, 0.0, 2.206], [-10.768, 2.664, 2.206], [-6.153, 5.329, 2.206], [-7.692, 2.664, 2.206], [-3.077, 5.329, 2.206], [-4.615, 2.664, 2.206], [0.0, 0.0, 2.206], [-1.538, 2.664, 2.206], [0.0, 3.553, 2.831], [-1.538, 0.888, 2.831], [-9.23, 3.553, 2.831], [-10.768, 0.888, 2.831], [-6.153, 3.553, 2.831], [-7.692, 0.888, 2.831], [-3.077, 3.553, 2.831], [-4.615, 0.888, 2.831], [0.001, 3.548, 4.728], [-1.542, 0.88, 4.722], [-9.232, 3.558, 4.721], [-10.771, 0.891, 4.718], [-6.155, 3.556, 4.723], [-7.689, 0.892, 4.716], [-3.076, 3.553, 4.727], [-4.614, 0.89, 4.723], [-10.77, 4.449, 5.349], [-0.009, 1.766, 5.347], [-7.694, 4.448, 5.345], [-9.228, 1.778, 5.335], [-4.617, 4.443, 5.35], [-6.152, 1.78, 5.344], [-1.534, 4.433, 5.36], [-3.073, 1.776, 5.346], [-9.225, 1.783, 7.216], [-6.151, 1.788, 7.235], [-3.068, 1.775, 7.239], [-0.018, 1.752, 7.238], [-7.697, 4.459, 7.238], [-10.767, 4.453, 7.242], [-4.618, 4.445, 7.248], [-1.53, 4.424, 7.266], [-10.781, 2.657, 7.807], [-3.068, 5.33, 7.858], [-7.696, 2.683, 7.852], [-4.603, 2.659, 7.861], [-6.165, 0.018, 7.865], [-9.229, 0.022, 7.881], [-1.535, 2.645, 7.899], [-12.303, 5.314, 7.908], [-10.807, 2.649, 9.64], [-3.066, 5.329, 9.747], [-7.695, 2.703, 9.741], [-4.591, 2.659, 9.767], [-6.169, 0.042, 9.777], [-9.223, 0.045, 9.806], [-1.53, 2.622, 9.839], [-12.301, 5.287, 9.869], [-4.623, 4.469, 10.301], [-9.267, 1.872, 10.372], [-6.165, 1.826, 10.378], [-10.713, 4.374, 10.383], [-1.567, 4.402, 10.431], [-12.254, 1.76, 10.439], [-7.69, 4.464, 10.442], [-3.073, 1.739, 10.452], [-9.892, 3.254, 12.308], [-4.596, 4.223, 12.58], [-6.173, 2.481, 12.664], [-2.21, 4.399, 12.731], [-11.652, 1.76, 12.786], [-7.802, 4.236, 12.852], [-2.922, 1.29, 12.941], [-5.114, 0.764, 13.903], [-1.245, 2.58, 13.921], [-8.521, 1.532, 14.815], [-12.065, 5.043, 15.192], [-4.022, 3.315, 15.455], [-5.363, 0.554, 16.413], [-1.105, 2.33, 16.484], [-9.339, 4.142, 16.488], [-7.036, 4.296, 17.147], [-2.848, 0.732, 17.128], [-11.007, 2.53, 17.227], [-6.09, 2.275, 17.82], [-1.898, 4.057, 17.89], [-10.099, 0.478, 17.908], [-8.087, 1.397, 18.814], [-4.0, 3.135, 18.765], [-12.153, 4.941, 18.806], [-7.132, 4.716, 19.535], [-3.043, 1.134, 19.508], [-11.247, 2.932, 19.594], [-8.855, 3.124, 20.2], [-4.774, 4.874, 20.128], [-0.651, 1.339, 20.161], [-5.987, 2.117, 21.402], [-1.883, 3.901, 21.374], [-10.065, 0.353, 21.457], [-8.849, 3.113, 22.709], [-4.783, 4.88, 22.611], [-0.658, 1.342, 22.639], [-7.135, 4.722, 23.295], [-3.06, 1.168, 23.167], [-11.254, 2.927, 23.295], [-8.056, 1.389, 24.102], [-3.992, 3.153, 23.982], [-12.195, 4.938, 24.025], [-5.957, 2.239, 25.021], [-1.964, 4.056, 24.888], [-10.129, 0.454, 24.997]]}, "structure_relaxed_in_r2scan": {"lattice_angstrom": [[0.0, 5.329, 0.0], [-12.307, 0.0, 0.0], [4.862, 1.649, 43.889]], "species": ["Si", "Si", "Si", "Si", "Si", "Si", "Ba", "Ba", "Ba", "Ba", "Si", "Si", "Si", "Si", "Si", "Si", "Si", "Si", "Si", "Si", "C", "C", "C", "C", "C", "C", "C", "C", "Si", "Si", "Si", "Si", "Si", "Si", "Si", "Si", "C", "C", "C", "C", "C", "C", "C", "C", "Si", "Si", "Si", "Si", "Si", "Si", "Si", "Si", "C", "C", "C", "C", "C", "C", "C", "C", "Si", "Si", "Si", "Si", "Si", "Si", "Si", "Si", "C", "C", "C", "C", "C", "C", "C", "C", "Si", "Si", "Si", "Si", "Si", "Si", "Si", "Si", "C", "C", "C", "C", "C", "C", "C", "C", "Si", "Si", "Si", "Si", "Si", "Si", "Si", "Si", "C", "C", "C", "C", "C", "C", "C", "C", "Si", "Si", "Si", "Si", "Si", "Si", "Si", "Si", "C", "C", "C", "C", "C", "C", "C", "C", "Si", "Si", "Si", "Si", "Si", "Si", "Si", "Si", "C", "C", "C", "C", "C", "C", "C", "C", "Si", "Si", "Si", "Si", "Si", "Si", "Si", "Si", "C", "C", "C", "C", "C", "C", "C", "C", "Si", "Si", "Si", "Si", "Si", "Si", "Si", "Si", "Si", "Si", "Si", "Si", "Si", "Si", "Si", "Si", "Si", "Ba", "Ba", "Ba", "Si", "Si", "Si", "Si", "Si", "Si", "Si", "Si", "Si", "Si", "Si", "Si", "Si", "Si", "Si", "Si", "Si", "Si", "Ba", "Ba", "Ba", "Si", "Si", "Si", "Si", "Si", "Si", "Si", "Si", "Si", "Si", "Si", "Si"], "cartesian_positions_angstrom": [[-7.763, 4.49, -18.325], [-11.777, 2.672, -18.24], [-3.675, 0.875, -18.175], [-1.906, 2.436, -17.488], [-6.154, 0.773, -17.503], [-9.983, 4.239, -17.434], [-5.117, 3.559, -16.356], [-0.452, 5.021, -16.207], [-8.993, 1.668, -15.461], [-3.05, 1.458, -14.539], [-12.104, 1.778, -13.541], [-6.218, 2.025, -13.482], [-3.106, 4.155, -12.462], [-9.58, 3.636, -12.336], [-1.191, 0.313, -12.261], [-4.871, 0.503, -12.198], [-10.406, 0.696, -12.232], [-7.789, 0.622, -12.252], [-12.076, 3.719, -12.154], [-6.368, 3.974, -12.161], [-3.097, 3.61, -10.502], [-1.479, 0.847, -10.435], [-4.656, 0.892, -10.371], [-10.733, 0.865, -10.363], [-9.265, 3.559, -10.389], [-7.711, 0.887, -10.362], [-12.301, 3.528, -10.297], [-6.201, 3.581, -10.321], [-3.067, 1.787, -9.905], [-12.282, 1.748, -9.77], [-1.55, 4.426, -9.75], [-6.18, 1.792, -9.766], [-4.632, 4.448, -9.745], [-9.232, 1.791, -9.747], [-10.766, 4.428, -9.697], [-7.737, 4.446, -9.717], [-3.069, 1.786, -7.953], [-12.303, 1.764, -7.873], [-1.55, 4.439, -7.869], [-6.163, 1.783, -7.872], [-4.615, 4.442, -7.866], [-9.231, 1.784, -7.857], [-10.772, 4.444, -7.828], [-7.713, 4.446, -7.841], [-1.543, 2.658, -7.26], [-3.08, 0.014, -7.261], [-4.608, 2.66, -7.263], [-0.01, -0.001, -7.228], [-10.773, 2.661, -7.225], [-6.16, 0.005, -7.239], [-7.696, 2.668, -7.223], [-9.238, 0.009, -7.211], [-9.234, 0.004, -5.327], [-10.772, 2.662, -5.336], [-6.155, 5.33, -5.345], [-7.693, 2.665, -5.334], [-3.08, 5.339, -5.358], [-4.611, 2.663, -5.358], [-0.006, -0.0, -5.338], [-1.543, 2.663, -5.357], [-10.773, 4.44, -4.715], [-0.006, 1.776, -4.719], [-7.693, 4.443, -4.715], [-9.232, 1.779, -4.711], [-4.614, 4.442, -4.728], [-6.151, 1.777, -4.721], [-1.545, 4.442, -4.725], [-3.077, 1.779, -4.722], [-10.768, 4.441, -2.831], [0.0, 1.776, -2.831], [-7.692, 4.441, -2.831], [-9.23, 1.776, -2.831], [-4.615, 4.441, -2.831], [-6.153, 1.776, -2.831], [-1.538, 4.441, -2.831], [-3.077, 1.776, -2.831], [0.0, 3.553, -2.204], [-1.538, 0.888, -2.204], [-9.23, 3.553, -2.204], [-10.768, 0.888, -2.204], [-6.153, 3.553, -2.204], [-7.692, 0.888, -2.204], [-3.077, 3.553, -2.204], [-4.615, 0.888, -2.204], [0.0, 3.553, -0.317], [-1.538, 0.888, -0.317], [-9.23, 3.553, -0.317], [-10.768, 0.888, -0.317], [-6.153, 3.553, -0.317], [-7.692, 0.888, -0.317], [-3.077, 3.553, -0.317], [-4.615, 0.888, -0.317], [-9.23, 0.0, 0.314], [-10.768, 2.664, 0.314], [-6.153, 5.329, 0.314], [-7.692, 2.664, 0.314], [-3.077, 5.329, 0.314], [-4.615, 2.664, 0.314], [0.0, 0.0, 0.314], [-1.538, 2.664, 0.314], [-9.23, 0.0, 2.206], [-10.768, 2.664, 2.206], [-6.153, 5.329, 2.206], [-7.692, 2.664, 2.206], [-3.077, 5.329, 2.206], [-4.615, 2.664, 2.206], [0.0, 0.0, 2.206], [-1.538, 2.664, 2.206], [0.0, 3.553, 2.831], [-1.538, 0.888, 2.831], [-9.23, 3.553, 2.831], [-10.768, 0.888, 2.831], [-6.153, 3.553, 2.831], [-7.692, 0.888, 2.831], [-3.077, 3.553, 2.831], [-4.615, 0.888, 2.831], [0.001, 3.547, 4.726], [-1.542, 0.878, 4.718], [-9.23, 3.556, 4.719], [-10.77, 0.889, 4.714], [-6.153, 3.554, 4.721], [-7.687, 0.89, 4.713], [-3.074, 3.551, 4.726], [-4.612, 0.887, 4.722], [-10.768, 4.448, 5.347], [-0.008, 1.762, 5.344], [-7.693, 4.446, 5.343], [-9.227, 1.775, 5.333], [-4.615, 4.44, 5.35], [-6.15, 1.778, 5.342], [-1.533, 4.432, 5.358], [-3.072, 1.773, 5.346], [-9.225, 1.778, 7.209], [-6.148, 1.783, 7.231], [-3.066, 1.77, 7.238], [-0.013, 1.749, 7.229], [-7.693, 4.453, 7.232], [-10.764, 4.449, 7.237], [-4.615, 4.442, 7.246], [-1.529, 4.422, 7.264], [-10.78, 2.653, 7.805], [-3.066, 5.326, 7.861], [-7.695, 2.676, 7.847], [-4.601, 2.656, 7.861], [-6.163, 0.012, 7.865], [-9.225, 0.017, 7.879], [-1.528, 2.64, 7.895], [-12.298, 5.31, 7.908], [-10.799, 2.644, 9.631], [-3.063, 5.324, 9.746], [-7.693, 2.696, 9.724], [-4.586, 2.659, 9.767], [-6.164, 0.031, 9.777], [-9.218, 0.039, 9.799], [-1.519, 2.618, 9.829], [-12.292, 5.286, 9.87], [-4.618, 4.465, 10.311], [-9.263, 1.861, 10.365], [-6.167, 1.823, 10.372], [-10.705, 4.366, 10.397], [-1.56, 4.397, 10.428], [-12.241, 1.76, 10.45], [-7.691, 4.452, 10.44], [-3.062, 1.738, 10.447], [-9.875, 3.208, 12.302], [-4.607, 4.236, 12.604], [-6.19, 2.488, 12.656], [-2.21, 4.377, 12.73], [-11.617, 1.726, 12.817], [-7.815, 4.235, 12.868], [-2.906, 1.296, 12.943], [-5.129, 0.783, 13.916], [-1.212, 2.58, 13.952], [-8.493, 1.516, 14.948], [-12.137, 5.074, 15.298], [-4.005, 3.352, 15.502], [-5.327, 0.545, 16.49], [-1.067, 2.323, 16.586], [-9.353, 4.136, 16.516], [-7.064, 4.324, 17.178], [-2.851, 0.754, 17.144], [-11.01, 2.542, 17.253], [-6.089, 2.302, 17.843], [-1.91, 4.077, 17.944], [-10.108, 0.478, 17.938], [-8.094, 1.412, 18.812], [-3.997, 3.145, 18.797], [-12.161, 4.969, 18.838], [-7.141, 4.728, 19.541], [-3.028, 1.135, 19.517], [-11.248, 2.946, 19.592], [-8.872, 3.139, 20.202], [-4.791, 4.9, 20.135], [-0.655, 1.368, 20.183], [-5.987, 2.115, 21.435], [-1.88, 3.895, 21.42], [-10.057, 0.346, 21.476], [-8.861, 3.129, 22.736], [-4.789, 4.904, 22.65], [-0.664, 1.357, 22.688], [-7.14, 4.735, 23.308], [-3.061, 1.186, 23.216], [-11.244, 2.928, 23.348], [-8.062, 1.399, 24.122], [-3.999, 3.172, 24.024], [-12.196, 4.943, 24.051], [-5.971, 2.259, 25.051], [-1.978, 4.078, 24.934], [-10.146, 0.478, 25.021]]}}], "run_times": ["structure search with the learned potential PET-MAD (209 atoms): 1,025 s on 16 vCPUs (AMD EPYC).", "r²SCAN relaxation in our DFT code (209 atoms): 1,668 s on 16 vCPUs (Intel Xeon).", "r²SCAN single point in our DFT code (209 atoms): 527 s on 16 vCPUs (Intel Xeon)."]}